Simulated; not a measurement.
{"material": "amorphous SiO₂/largely crystalline HfO₂ with an oxide layer of 75% Sr and 25% Sc", "family": "dipole layers between amorphous silica and largely crystalline hafnia", "design": {"dopant": "Sc", "codopant": "Sr", "share": 75}, "added_cations_1e14_per_cm2": {"Sc": 1.81, "Sr": 5.44}, "method": "Learned potentials made this structure. NEP89 quenched the two films, and PET-MAD relaxed them, and then, with every mass set to 25 u, melted the middle of the stack at 5000 K, held it at 3200 K for 4.5 ps, cooled it to 1400 K in 9 ps and then to 100 K, and relaxed it. r²SCAN at 500 eV (PAW, Γ point, dipole correction) then relaxed it for up to 12 steps, towards 0.12 eV/Å. Atoms tagged 0 stayed where the potentials put them, and those tagged 2 moved as one body. The undoped stacks' and crystalline oxides' values were calculated beforehand in the DFT code, with the same PAW files. A threshold shift is the vacuum step of a blank, which is the same stack with a layer of HfO₂, less this stack's.", "check_against_measurements": "This method missed its check: for six elements, differences between mean shifts were 0.32 V off, where 0.25 was allowed and predicting no change gives 0.44. That supports a large change's direction, and not its size. The other quantities are unchecked. Measured with Sc alone, in other stacks: −0.05 V for a whole film of its oxide, with fixed charge taken out (Adachi et al., ECS Transactions 11(4), 157, 2007). Measured with Sr alone, in other stacks: the most negative of five caps of unknown dose (Kirsch et al., Applied Physics Letters, 2008), whose shifts were 0.25 to 0.6 V in size (Sivasubramani et al., VLSI Symposium 2007).", "limits": "There is no silicon channel, gate metal or fixed charge, and the layer was put at the interface by hand. The potentials have no explicit long-range electrostatics. PET-MAD's energies favour large dipoles more than r²SCAN's do, so it probably exaggerates differences between layers. The slab's free faces can set its gap. The melt's height is fixed by an assumed volume for each oxide, which the added thickness mostly repeats.", "note": "This is one small glass. Its step scatters from glass to glass by 0.6 to 1.2 V, depending on the layer, so only the mean of many is a prediction. A state's shares are as the DFT code divides it among the atoms, and another division would give other shares.", "zero_of_the_shifts": "The blank only adds HfO₂ to HfO₂, which should shift nothing, yet its vacuum step lies 0.26 ± 0.05 V from that of the stack with no layer, for an unknown cause. So the zero of these shifts is unsure by about that much, and those from the blank were mostly more negative than the measured ones.", "threshold_shift_of_all_cells_V": {"mean": -0.955, "standard_error": 0.077, "cells": 127, "mean_from_the_stack_with_no_layer": -0.691}, "r2SCAN": {"vacuum_step_hafnia_less_silica_eV": -0.796, "slab_gap_eV": 4.475, "highest_filled_state_shares": {"Si": 0.01, "O": 0.94, "Hf": 0.02, "Sr": 0.03, "Sc": 0.0}, "lowest_empty_state_shares": {"Si": 0.01, "O": 0.48, "Hf": 0.39, "Sr": 0.06, "Sc": 0.05}, "threshold_shift_V": -0.055, "largest_force_left_eV_per_angstrom": 0.726, "dopants": {"Sc": {"effective_coordination_number": 4.55, "oxygen_bond_angstrom": 2.034, "share_of_its_oxygens_on_Si": 0.33, "share_of_its_oxygens_on_Hf": 0.67}, "Sr": {"effective_coordination_number": 5.74, "oxygen_bond_angstrom": 2.585, "share_of_its_oxygens_on_Si": 0.64, "share_of_its_oxygens_on_Hf": 0.36}}, "Si_O_Si_bridges": 44, "oxygens_on_one_Si": 9, "O_O_bonds": 0}, "structure_from_the_learned_potentials": {"cell_angstrom": [10.5, 10.5, 29.0], "elements": "Si O Si O O O O O O Si O O O O Si Si O Si O Si O O O O Si O Si Si O O Si O O Si Si Si O O O Si O Si O O O Si Si Si Si O O O O O O O O O O O Si Si O O Si O O Si O O O O O O O Hf Hf O O Hf O O O Hf O O Hf O Hf O O Hf O Hf O O Hf Hf O O Hf O O Hf O O O O Hf Hf Hf O O O O O Hf O Hf O O O O O O O O Hf Hf O O O Hf Hf Hf O O O O O O Hf Hf O Sr O Sr Sr Sr Sr Sr O Sc O O O Sc O O O O", "tags": "00010100001101010001111001111001111101100101001000011001000111011110001111212111112121212121211111221211212122221112212222211211122122121222122211111111111111111", "positions_angstrom": [[9.522, 5.212, 6.468], [1.116, 10.161, 7.678], [8.882, 2.516, 6.461], [1.569, 8.269, 9.653], [2.77, 6.05, 5.635], [8.224, 3.147, 12.406], [8.828, 3.955, 5.684], [6.67, 3.954, 9.034], [2.35, 8.626, 5.753], [1.227, 9.735, 6.089], [0.309, 7.662, 13.325], [9.414, 5.498, 12.57], [7.623, 1.512, 6.194], [4.18, 8.325, 10.056], [9.323, 7.994, 6.407], [3.373, 4.394, 9.196], [2.025, 3.406, 5.373], [4.542, 7.228, 8.918], [2.175, 1.933, 7.424], [2.751, 9.168, 10.302], [8.372, 0.983, 10.798], [1.058, 1.832, 9.799], [2.768, 9.331, 11.894], [5.944, 7.46, 8.1], [6.15, 8.318, 6.72], [5.926, 8.659, 12.581], [9.791, 7.081, 12.238], [10.468, 8.123, 9.446], [2.824, 0.092, 9.475], [8.635, 5.38, 7.835], [1.447, 2.0, 5.966], [7.203, 9.157, 10.355], [6.126, 2.146, 10.978], [5.716, 8.282, 14.216], [9.355, 4.123, 11.744], [1.546, 2.866, 10.999], [1.71, 0.561, 5.245], [4.259, 3.082, 9.481], [6.404, 6.618, 11.064], [3.375, 7.465, 6.204], [9.518, 6.581, 5.625], [7.473, 1.786, 11.908], [7.717, 8.217, 6.3], [4.217, 5.747, 9.558], [3.365, 7.484, 7.829], [2.111, 4.739, 6.349], [3.182, 3.045, 13.613], [8.258, 4.146, 8.81], [6.875, 0.624, 7.36], [3.033, 4.495, 7.644], [9.944, 7.774, 7.914], [8.421, 7.964, 12.358], [0.259, 3.328, 11.853], [5.924, 9.937, 6.812], [8.842, 2.826, 8.059], [9.82, 9.549, 9.881], [4.935, 7.755, 5.748], [0.576, 4.932, 6.847], [10.242, 9.147, 5.719], [4.347, 2.024, 14.192], [8.34, 10.174, 9.816], [5.802, 2.669, 9.461], [5.98, 1.523, 8.352], [10.092, 7.045, 10.605], [7.008, 7.996, 11.526], [9.005, 4.332, 10.2], [7.04, 7.696, 14.894], [1.67, 0.915, 8.576], [10.326, 1.927, 6.089], [8.086, 10.448, 8.205], [2.143, 4.209, 10.236], [2.12, 2.988, 14.88], [6.553, 9.106, 17.984], [8.283, 8.914, 19.811], [1.348, 4.669, 23.75], [1.291, 10.209, 17.869], [8.354, 6.114, 22.22], [4.852, 0.988, 16.622], [4.698, 1.099, 20.002], [10.005, 7.801, 19.547], [2.893, 3.877, 18.02], [1.313, 1.147, 20.077], [6.597, 2.278, 21.744], [10.156, 2.416, 19.595], [1.342, 2.226, 23.687], [8.198, 3.613, 19.363], [3.097, 3.522, 23.326], [4.977, 4.109, 16.528], [6.598, 3.528, 23.33], [10.346, 3.816, 17.993], [4.852, 9.92, 23.747], [2.952, 2.43, 19.588], [10.095, 7.521, 21.729], [3.109, 7.86, 19.58], [10.087, 1.131, 18.006], [1.28, 8.865, 19.53], [8.299, 10.37, 18.269], [4.938, 10.335, 18.338], [6.602, 10.248, 21.933], [8.354, 9.926, 23.744], [6.609, 2.455, 19.719], [3.102, 4.992, 21.935], [4.503, 7.21, 14.278], [6.596, 7.657, 19.555], [10.098, 10.248, 21.923], [1.339, 3.688, 20.026], [3.096, 2.271, 21.739], [6.682, 1.183, 18.28], [4.852, 0.863, 22.224], [10.102, 8.775, 23.313], [1.349, 0.86, 22.212], [10.09, 2.275, 21.733], [1.333, 6.408, 20.122], [8.048, 0.278, 16.108], [8.362, 6.374, 19.996], [8.35, 2.233, 23.696], [4.852, 6.111, 22.223], [8.284, 4.395, 16.252], [3.103, 8.774, 23.317], [6.612, 7.526, 21.738], [3.105, 7.52, 21.734], [3.104, 10.244, 21.926], [4.846, 4.672, 23.755], [9.842, 9.04, 17.833], [4.889, 8.848, 19.868], [1.351, 7.478, 23.682], [2.614, 1.378, 17.873], [1.346, 5.126, 18.588], [8.518, 5.113, 18.047], [8.361, 7.482, 23.695], [6.601, 4.999, 21.941], [3.217, 9.27, 17.989], [8.349, 0.867, 22.218], [1.351, 6.106, 22.216], [4.675, 5.133, 18.231], [4.844, 2.229, 23.7], [4.957, 3.599, 19.5], [4.857, 7.479, 23.693], [8.351, 4.677, 23.751], [10.1, 4.993, 21.93], [4.853, 6.346, 20.038], [6.607, 8.776, 23.323], [10.097, 3.522, 23.322], [1.352, 9.92, 23.737], [4.165, 6.409, 12.027], [8.451, 1.139, 20.092], [2.383, 8.702, 14.326], [4.617, 0.437, 12.31], [9.276, 8.71, 15.34], [6.368, 5.285, 15.0], [9.988, 2.55, 15.939], [5.131, 9.725, 14.67], [3.622, 2.55, 16.323], [1.101, 9.87, 15.956], [3.801, 4.45, 13.205], [6.951, 1.02, 13.198], [6.272, 0.751, 15.239], [2.59, 2.309, 12.143], [6.582, 6.082, 18.025], [3.03, 6.411, 18.109], [10.18, 6.361, 18.036]]}, "structure_after_r2SCAN": {"cell_angstrom": [10.5, 10.5, 29.0], "elements": "Si O Si O O O O O O Si O O O O Si Si O Si O Si O O O O Si O Si Si O O Si O O Si Si Si O O O Si O Si O O O Si Si Si Si O O O O O O O O O O O Si Si O O Si O O Si O O O O O O O Hf Hf O O Hf O O O Hf O O Hf O Hf O O Hf O Hf O O Hf Hf O O Hf O O Hf O O O O Hf Hf Hf O O O O O Hf O Hf O O O O O O O O Hf Hf O O O Hf Hf Hf O O O O O O Hf Hf O Sr O Sr Sr Sr Sr Sr O Sc O O O Sc O O O O", "tags": "00010100001101010001111001111001111101100101001000011001000111011110001111212111112121212121211111221211212122221112212222211211122122121222122211111111111111111", "positions_angstrom": [[9.522, 5.212, 6.468], [1.116, 10.161, 7.678], [8.882, 2.516, 6.461], [1.439, 8.274, 9.61], [2.77, 6.05, 5.635], [8.17, 3.055, 12.452], [8.828, 3.955, 5.684], [6.67, 3.954, 9.034], [2.35, 8.626, 5.753], [1.227, 9.735, 6.089], [-0.24, 7.864, 13.179], [9.394, 5.403, 12.576], [7.623, 1.512, 6.194], [4.004, 8.444, 9.946], [9.323, 7.994, 6.407], [3.262, 4.396, 9.2], [2.025, 3.406, 5.373], [4.542, 7.228, 8.918], [2.175, 1.933, 7.424], [2.602, 9.214, 10.22], [8.327, 1.016, 10.736], [0.816, 1.745, 9.67], [2.491, 9.364, 11.805], [5.944, 7.46, 8.1], [6.15, 8.318, 6.72], [5.464, 8.42, 12.335], [9.447, 7.0, 12.12], [10.348, 8.075, 9.462], [2.804, 0.176, 9.487], [8.635, 5.38, 7.835], [1.447, 2.0, 5.966], [6.943, 9.316, 10.363], [6.079, 2.179, 10.941], [5.036, 8.22, 13.951], [9.286, 4.029, 11.763], [1.363, 2.781, 10.808], [1.71, 0.561, 5.245], [4.22, 3.127, 9.468], [5.831, 6.799, 10.389], [3.375, 7.465, 6.204], [9.518, 6.581, 5.625], [7.383, 1.727, 11.875], [7.717, 8.217, 6.3], [3.866, 5.82, 9.585], [3.365, 7.484, 7.829], [2.111, 4.739, 6.349], [3.007, 2.963, 13.152], [8.258, 4.146, 8.81], [6.875, 0.624, 7.36], [3.033, 4.495, 7.644], [9.944, 7.774, 7.914], [7.887, 7.524, 12.039], [0.168, 3.21, 11.783], [5.924, 9.937, 6.812], [8.842, 2.826, 8.059], [9.624, 9.422, 9.985], [4.935, 7.755, 5.748], [0.576, 4.932, 6.847], [10.242, 9.147, 5.719], [4.301, 2.112, 13.686], [8.219, 10.174, 9.823], [5.759, 2.702, 9.432], [5.98, 1.523, 8.352], [9.994, 6.93, 10.556], [6.536, 7.929, 11.208], [8.926, 4.321, 10.234], [6.26, 7.546, 14.705], [1.67, 0.915, 8.576], [10.326, 1.927, 6.089], [8.086, 10.448, 8.205], [1.925, 4.131, 10.071], [1.775, 2.819, 14.193], [5.083, 9.115, 17.447], [6.847, 8.804, 19.216], [-0.126, 4.594, 23.145], [-0.139, 10.263, 17.499], [6.879, 6.04, 21.615], [3.243, 0.628, 15.874], [3.352, 1.029, 19.446], [8.586, 7.72, 18.965], [1.45, 3.8, 17.416], [-0.145, 1.1, 19.469], [5.122, 2.204, 21.139], [8.669, 2.432, 19.021], [-0.133, 2.151, 23.082], [6.724, 3.544, 18.785], [1.623, 3.447, 22.721], [3.738, 3.93, 16.149], [5.124, 3.454, 22.726], [8.901, 3.773, 17.422], [3.377, 9.845, 23.142], [1.531, 2.449, 19.087], [8.621, 7.446, 21.124], [1.64, 7.755, 18.978], [8.662, 1.123, 17.531], [-0.124, 8.813, 19.057], [6.876, 10.298, 17.719], [3.392, 10.267, 17.777], [5.127, 10.174, 21.328], [6.88, 9.852, 23.14], [5.133, 2.346, 19.078], [1.627, 4.918, 21.33], [3.689, 7.31, 14.016], [5.15, 7.603, 18.955], [8.624, 10.173, 21.318], [-0.116, 3.652, 19.436], [1.622, 2.197, 21.134], [5.162, 1.213, 17.452], [3.377, 0.788, 21.62], [8.627, 8.7, 22.708], [-0.125, 0.785, 21.607], [8.616, 2.2, 21.128], [-0.13, 6.335, 19.508], [6.911, 0.22, 15.745], [6.92, 6.292, 19.396], [6.875, 2.158, 23.091], [3.377, 6.036, 21.618], [6.858, 4.163, 15.768], [1.628, 8.699, 22.712], [5.137, 7.452, 21.133], [1.63, 7.445, 21.129], [1.629, 10.17, 21.321], [3.371, 4.597, 23.15], [8.524, 9.052, 17.337], [3.392, 8.771, 19.258], [-0.124, 7.404, 23.077], [1.471, 1.228, 17.518], [-0.113, 5.068, 17.965], [7.087, 5.036, 17.472], [6.887, 7.408, 23.09], [5.126, 4.924, 21.336], [1.737, 9.114, 17.324], [6.875, 0.792, 21.613], [-0.124, 6.031, 21.611], [3.25, 5.076, 17.706], [3.37, 2.154, 23.095], [3.472, 3.538, 18.995], [3.382, 7.404, 23.088], [6.876, 4.602, 23.146], [8.626, 4.918, 21.326], [3.384, 6.276, 19.451], [5.132, 8.702, 22.718], [8.622, 3.448, 22.717], [-0.122, 9.845, 23.132], [3.085, 6.607, 11.842], [6.874, 1.064, 19.468], [1.806, 9.308, 14.401], [4.561, 0.3, 11.906], [8.352, 8.88, 14.737], [5.107, 5.18, 14.577], [8.436, 2.28, 15.329], [4.542, 9.745, 14.19], [2.371, 2.476, 15.984], [-0.199, 10.266, 15.534], [3.43, 4.465, 12.799], [6.873, 0.864, 13.091], [5.137, 0.869, 15.127], [2.531, 2.151, 11.742], [5.131, 6.031, 17.459], [1.587, 6.32, 17.492], [8.742, 6.318, 17.425]]}, "run_times": ["melt and quench of 2 cells with the learned potential PET-MAD, 64 runs (161 atoms): 1,983 to 5,101 s each on 4 vCPUs (AMD EPYC, Intel Xeon).", "r²SCAN relaxation, 127 runs (161 atoms): 94 to 748 s each on 16 vCPUs (AMD EPYC, Intel Xeon).", "HSE06 single point, 4 runs (161 atoms): 388 to 964 s each on 16 vCPUs (AMD EPYC, Intel Xeon)."]}